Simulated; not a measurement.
{"formula": "PrAuAl", "space_group": "Pnma", "property": "Mössbauer parameters", "of": {"nucleus": "197Au"}, "method": {"name": "r²SCAN", "program": "our DFT code", "known_error": "Those of linear gold(I) were 11 to 38% too small, and those of square-planar gold(III) up to 1.9 mm/s off, most of all where the measured one is near zero."}, "notes": ["Spin–orbit coupling is left out, which can move the gradients at and beside Au. In our tests it moved some heavy elements' by next to nothing, and Bi's in Bi₂Se₃ by over half.", "Where the asymmetry is near 1, the signs and Vzz's axis say little.", "The line was fitted to shifts from −1.47 to +2.45 mm/s, so one outside that range may be further off.", "The remaining notes are on the crystal's structure and ground state.", "Pr is calculated as trivalent, with its 4f electrons held in the core, so their moment and levels are left out. Its PAW file is pslibrary's, regenerated with an added f projector that was set by agreement with VASP.", "The ground state's values with spin–orbit coupling are our DFT code's without it, plus the changes that VASP finds in r²SCAN, since our DFT code can't add it with our PAW files that hold 4f electrons in the core."], "caution": "The crystal's structure or ground state is in some doubt; see the notes after the results.", "structure": {"cell": {"a": 7.578, "b": 4.594, "c": 7.784}, "sites": [["Pr", "4c", 0.0106, 0.25, 0.1938], ["Au", "4c", 0.3012, 0.25, 0.9087], ["Al", "4c", 0.1728, 0.25, 0.5818]], "relaxed_in": "r²SCAN", "starting_structure": "a calculated one from the Materials Project"}, "values": {"sites": {"Au": {"isomer_shift_mm_per_s": null, "quadrupole_splitting_mm_per_s": -0.91, "Vzz_1e21_V_per_m2": -7.56, "asymmetry": 0.95, "Vzz_axis": "along b"}}}, "ground_state": {"method": "r²SCAN", "program": "our DFT code", "energy_above_hull_meV_per_atom": 0, "magnetic_order_without_4f_moments": "none"}, "notes_on_the_results": {"notes": ["The parameters are for atoms at rest. Velocities are for the γ ray of 77.3 keV. The splitting has the sign of eQVzz, for the ground level's tabulated quadrupole moment Q of +547 mb (Stone, IAEA, INDC(NDS)-0833, 2021).", "At Au the isomer shift comes out as +4.85 mm/s.", "By Löwdin's projections in our DFT code, Au's d orbitals hold 9.53 electrons, and dxy + dx²−y² − (dxz + dyz)/2 − dz² is +0.01, with z along the axis of Vzz. These counts move charge from anions to cations, so they compare only between sites with like neighbours, and to about 0.03 electron. A positive imbalance makes Vzz more positive, but uneven p orbitals, which aren't counted, often outweigh it.", "The isomer shift is against a source in Pt, from the density at the nucleus by a straight line that is fitted to the measured shifts of 12 sites. It misses those by nearly a fifth of their range, so the shift isn't given as a value. Any hyperfine field from the 4f moments of Pr is left out.", "The remaining notes are on the crystal's structure and ground state.", "Learned potentials relaxed some other structures of this formula and put them higher, and DFT didn't calculate them, so one may still be lower."]}, "run_times": {"this_property": ["Our DFT code, r²SCAN single point with electric field gradients (12 atoms, 686 k-points): 1.8 min on 4 vCPUs (Intel Xeon).", "Our DFT code, r²SCAN single point with electric field gradients on a coarser k-mesh as a check (12 atoms, 320 k-points): 55 s on 4 vCPUs (Intel Xeon).", "Our DFT code, r²SCAN single point (12 atoms, 320 k-points): 46 s on 4 vCPUs (AMD EPYC).", "Together these used 14 vCPU-minutes."]}}